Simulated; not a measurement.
{"formula": "CeBr3Cl", "space_group": "C2/m", "property": "band gap", "method": {"name": "HSE06, without phonons or spin–orbit coupling, but for the values that name the coupling", "program": "dft", "known_error": "In our three tests on gaps that end in an empty f level, HSE06 without spin–orbit coupling lay 0 to 1.1 eV above the measured optical gap."}, "notes": ["HSE06's band edges were sought on its k-mesh, at points where the ground state's bands lie at or near their edges, and where its own levels pointed to a narrower gap. So a place that symmetry doesn't fix is usually taken from those bands, and is only rough.", "The change that spin–orbit coupling makes to the gap is from HSE06 made self-consistent with it.", "Coordinates of k are in the reciprocal axes of the conventional cell."], "values": {"band_gap_eV": 1.92, "gap_type": "direct", "valence_top_at": "near k = (0.19, 0, 0.24)", "conduction_bottom_at": "near k = (0.19, 0, 0.24)", "least_direct_gap_eV": 1.92, "band_gap_with_spin_orbit_eV": 1.77, "gap_type_with_spin_orbit": "indirect, but nearly direct", "conduction_bottom_with_spin_orbit_at": "zone-boundary point k = (1, 0, −0.5)", "least_direct_gap_with_spin_orbit_eV": 1.8}, "structure": {"cell": {"a": 10.827, "b": 8.85, "c": 6.864, "beta": 97.58}, "sites": [["Ce", "4i", 0.1928, 0, 0.4427], ["Br", "4i", 0.3304, 0, 0.1497], ["Br", "8j", 0.1312, 0.3071, 0.3213], ["Cl", "4i", 0.0569, 0, 0.7448]], "relaxed_in": "r²SCAN+rVV10", "starting_structure": "a calculated one, made by putting other elements into a structure from the Materials Project or the Crystallography Open Database and relaxing it with the learned potential PET-OMat"}, "ground_state": {"method": "r²SCAN+rVV10", "program": "dft", "energy_above_hull_meV_per_atom": 39, "band_gap_eV": 1.01, "magnetic_order": "none"}, "notes_on_the_results": {"notes": ["The conduction bands are as low at the zone-boundary point k = (1, 0, −0.5), to within 0.01 eV."]}, "run_times": {"this_property": ["HSE06 single point with band energies, 2 runs (10 atoms): 40 s (12 k-points, bands at 6 k-points) and 2.3 min (50 k-points, bands at 7 k-points) on 16 vCPUs.", "r²SCAN+SOC single point with band energies (10 atoms, 24 k-points, with a search for the band edges over many further k-points): 11 s on 16 vCPUs (Intel Xeon).", "HSE06+SOC single point with band energies (10 atoms, 12 k-points, bands at 3 k-points): 2.2 min on 16 vCPUs (AMD EPYC).", "r²SCAN single point, 2 runs (10 atoms): 7 s (30 k-points) and 10 s (147 k-points) on 4 vCPUs.", "r²SCAN single point with band energies (10 atoms, 30 k-points, bands at 77 k-points): 6 s on 16 vCPUs (AMD EPYC).", "r²SCAN single point with band energies, 2 runs (10 atoms, 30 k-points): 11 s (bands at 31 k-points) and 11 s (bands at 30 k-points) on 4 vCPUs.", "Together these used 90 vCPU-minutes."]}}